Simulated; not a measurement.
{"formula": "Zn4In2Ga5", "space_group": "P-1", "property": "plasma frequency and Fermi velocity", "method": {"name": "r²SCAN", "program": "The DFT code and BoltzTraP2 26.3.1", "known_error": "In our tests on 28 metals, its plasma frequencies missed the measured ones by 13% in the median and were mostly too high, most of all in the magnets Fe and FeSn, at 1.7 and 2.6 times the measured."}, "notes": ["BoltzTraP2 interpolated the bands from 12100 irreducible k-points. The sums over the Fermi surface are at 300 K, without spin–orbit coupling. The plasma frequency is Drude's, unscreened. All electrons are taken to have one mean free path λ, which isn't calculated. Correlations that make electrons heavier are left out."], "caution": "The crystal's structure or ground state is in some doubt; see the notes after the results.", "structure": {"cell": {"a": 5.736, "b": 6.058, "c": 7.243, "alpha": 80.38, "beta": 121.76, "gamma": 104.46}, "sites": [["Zn", "2i", 0.3131, 0.3337, 0.5091], ["Zn", "2i", 0.4904, 0.042, 0.8131], ["In", "2i", 0.1501, 0.7905, 0.4211], ["Ga", "1a", 0, 0, 0], ["Ga", "2i", 0.152, 0.6802, 0.8537], ["Ga", "2i", 0.3727, 0.3882, 0.1568]], "relaxed_in": "r²SCAN", "starting_structure": "a calculated one from the Alexandria database"}, "values": {"plasma_frequency_eV": 6.83, "rms_fermi_velocity_1e5_m_per_s": 10.2, "resistivity_times_mean_free_path_1e-16_ohm_m2": 11.5, "lowest_plasma_frequency_eV": 5.79, "highest_plasma_frequency_eV": 7.99, "resistivity_times_mean_free_path_along_best_axis_1e-16_ohm_m2": 8.92, "resistivity_times_mean_free_path_along_worst_axis_1e-16_ohm_m2": 14.9}, "ground_state": {"method": "r²SCAN", "program": "dft", "energy_above_hull_meV_per_atom": 72, "magnetic_order": "none"}, "notes_on_the_results": {"notes": ["The plasma frequency is 7.99 eV at 11° from a, 6.53 at 23° from [111] and 5.79 at 22° from [1−11], with a root mean square of 6.83. On their own k-mesh, these sums have 0.32 states per eV and atom at the Fermi level.", "The resistivity times λ is 8.92 × 10⁻¹⁶ Ω m² at 12° from a, 12.4 at 22° from [111] and 14.9 at 20° from [1−11], with a harmonic mean of 11.5.", "The remaining notes are on the crystal's structure and ground state.", "The crystal's relaxation moved far from the starting structure."]}, "run_times": {"this_property": ["r²SCAN single point with band energies, 14 runs (11 atoms, 240 k-points): from 15 s (bands at 196 k-points) to 74 s (bands at 2,420 k-points) on 16 vCPUs (AMD EPYC), summing to 10 min.", "BoltzTraP2, band interpolation and Boltzmann transport, 3 runs (11 atoms, 6 bands): from 10 s (196 irreducible k-points) to 20 s (1,522 irreducible k-points) on 4 vCPUs (AMD EPYC), summing to 42 s.", "BoltzTraP2, band interpolation and Boltzmann transport, 2 runs (11 atoms, 6 bands): 51 s (4,216 irreducible k-points) and 5.4 min (12,100 irreducible k-points) on 32 vCPUs (AMD EPYC).", "Together these used 6.1 vCPU-hours."]}}